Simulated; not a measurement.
{"formula": "Ag2O", "space_group": "Pn-3m", "property": "point defect", "of": {"defect": "Ca on Ag's site"}, "method": {"name": "r²SCAN supercell at one k-point, searched from several starting structures in PBEsol, corrected for its size, and set against HSE06's band edges", "program": "VASP 6.6.1, with our DFT code for the band edges and the permittivity, and pydefect 0.10.1 for the correction", "known_error": "Twenty donors' levels were 0.15 eV from measured ones on average, but the seven deeper than 0.1 eV were 0.4 off and the worst 1.4; formation energies were 0.5 eV off for Schottky and Frenkel pairs, nearly all in halides, and a like calculation of neutral oxygen vacancies was 0.8 eV off."}, "notes": ["Only the nearest neighbours are listed, so longer bonds may be left out.", "The remaining notes are on the crystal's structure and ground state.", "r²SCAN puts Cu's and Ag's filled d levels too high, so such a compound's gap is typically 0.8 to 1.5 eV too narrow, and can close."], "caution": "Some of these results are doubtful; see the notes after them.", "values": {"stable_charges": null, "transition_levels": null, "formation_energy_with_fermi_level_at_valence_band_top_eV": null, "formation_energy_with_fermi_level_in_mid_gap_eV": null}, "structure": {"origin_choice": 2, "cell": {"a": 4.757}, "sites": [["Ag", "4b", 0, 0, 0], ["O", "2a", 0.25, 0.25, 0.25]], "relaxed_in": "r²SCAN", "starting_structure": "a measured one from the Crystallography Open Database"}, "ground_state": {"method": "r²SCAN", "program": "our DFT code", "energy_above_hull_meV_per_atom": 0, "magnetic_order": "none"}, "notes_on_the_results": {"notes": ["Charges from +1 to −1 were calculated, in a supercell of 48 atoms whose images lie 9.5 Å apart. There, at one mean-value k-point, away from Γ, VASP relaxed ten defect structures with PBEsol, and then, with r²SCAN, the best at each charge that the defect held. A relaxation stops, often at its first step in the second functional, once it is predicted to gain under 4 meV more in the first or 8 meV in the second, and that gain is counted. One that runs out of steps may have up to 50 meV left. The size correction (after Kumagai and Oba) uses a static permittivity of 6.9, from our DFT code's perturbation theory with r²SCAN. That functional gives this crystal a direct gap of only 0.24 eV, so the permittivity is a rough one, from a coarse k-mesh that avoids the points of high symmetry.", "The band edges are HSE06's, by our DFT code, 1.1 eV apart. Aligned by the mean electrostatic potential, HSE06's valence-band top lies 0.60 eV below r²SCAN's, and its conduction-band bottom 0.30 eV above r²SCAN's, whose gap is 0.24 eV with the supercell's settings. Unless it is said below, a deep level stays put while those edges move, so its depth changes by that edge's shift.", "The defect's levels aren't settled, since at a charge of 0 and −1 the whole cell rearranged. Started from the same rearrangement, the perfect supercell gains nothing that matters in PBEsol, so the rearrangement is the defect's own, and reaches too far for this cell.", "The study goes on without counting those runs of the defect, so none of the numbers below is settled. That leaves no calculated state at a charge of 0 and −1, though one there may be stable. It may lie far lower, so any formation energy below may be far too high, and any charge beyond those that were calculated is a guess. As the Fermi level rises through the gap, the defect's charge goes from +1 to 0. (+1/0) isn't settled: at a charge of 0, a state that holds its electron may be missing. It isn't known whether the defect can turn negative.", "At a charge of +1, it has 2 O at 2.15 Å, where Ag had 2 O at 2.06 Å, and lies 0.5 Å off the site.", "Formation energy, not settled: 2.20 eV with the Fermi level in mid-gap (1.63 eV at the valence-band top and 2.62 eV or less at the conduction-band bottom), with chemical potentials, counted from the elements at 0 K, of −6.43 eV for Ca and −0.07 eV for Ag, in equilibrium with solid Ag₃O from the Materials Project and solid CaAg₂O₄ from the Materials Project. By these energies the crystal can't form from O₂ at 1000 K and 1 bar (−1.10 eV for O), so the growth that needs the least of that gas is taken, whether or not it is the best.", "At a charge of 0 and −1 at least one starting structure didn't settle, or rearranged the whole cell, and is left out. At a charge of −1 the extra electrons spread widely from each of the search's usual starting structures that settled in PBEsol, whose conduction band lies too low. So three distorted starting structures were relaxed again at a k-point where that band lies 1.08 eV higher. None gave a settled structure with those electrons localised in the gap. A DX centre isn't ruled out.", "These further numbers aren't settled. With a calculated band mass of 0.53 free-electron masses, a hydrogen-like model would bind the electron at a charge of 0 by roughly 0.15 eV."]}, "run_times": {"this_property": ["Our DFT code, r²SCAN single point (6 atoms, 5×5×5 k-mesh): 7 s on 4 vCPUs (Intel Xeon).", "Our DFT code, HSE06 single point (6 atoms, 128 k-points): 10 s on 16 vCPUs (AMD EPYC).", "Our DFT code, r²SCAN single point with band energies (6 atoms, 256 k-points, bands at 4 k-points): 9 s on 4 vCPUs (Intel Xeon).", "Our DFT code, r²SCAN DFPT permittivity and Born charges with their ground state (6 atoms, 5×5×5 k-mesh): 2.3 min on 4 vCPUs (Intel Xeon).", "Our DFT code, r²SCAN DFPT Γ-point phonons with their ground state (6 atoms, 5×5×5 k-mesh): 10 min on 4 vCPUs (Intel Xeon).", "pydefect, finite-size charge corrections, 8 runs: 2 to 4 s each on 4 vCPUs (Intel Xeon), summing to 22 s.", "Its runs, timed or not, include those on the perfect crystal, and any on an element, but not those behind its hull of competing phases."]}}